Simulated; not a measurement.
{"formula": "AgTi2(PO4)3", "space_group": "R-3c", "property": "surface energy and band edges", "of": {"face": "(1 1 -2 0)", "termination": "4 O, with P at 0.89 Å and 2 P at 1.49 Å beneath it as cut"}, "method": {"name": "r²SCAN on a slab, with HSE06 for the band edges that are marked so", "program": "dft", "known_error": "In our tests on ten faces, ionisation energies were on average 0.4 eV off in HSE06 and 0.8 in r²SCAN, and up to 1.1 and 1.7 too low (MgO), and seven faces' affinities 0.3 and 0.4 eV off on average, and up to 0.9 and 1.2; the surface energy is untested."}, "notes": ["The band edges are the crystal's own, and leave out the face's states in the gap.", "The cut isn't flat, but goes round some atoms.", "The cut breaks 7.4 Ti–O (1.91 to 1.97 Å) and 3.7 Ag–O (2.52 Å) bonds per nm², for the two new faces together.", "The slab is bare and stoichiometric. A learned potential (PET-OMat) chose its cut and starting positions, from which r²SCAN relaxed it, with its middle held. A reconstruction may have been missed.", "The remaining notes are on the crystal's structure and ground state.", "r²SCAN puts Cu's and Ag's filled d levels too high, so such a compound's gap is typically 0.8 to 1.5 eV too narrow, and can close."], "caution": "Some of these results are doubtful; see the notes after them.", "structure": {"cell": {"a": 8.536, "c": 22.074}, "sites": [["Ag", "6b", 0, 0, 0], ["Ti", "12c", 0, 0, 0.1455], ["P", "18e", 0.2859, 0, 0.25], ["O", "36f", 0.0269, 0.1981, 0.1935], ["O", "36f", 0.0285, 0.1935, 0.9098]], "relaxed_in": "r²SCAN", "starting_structure": "a calculated one from the Materials Cloud three-dimensional crystals database, as copied in the data set Massive Atomic Diversity", "slab": {"atoms": 180, "thickness_A": 21.3, "surface_cell": {"a": 8.86, "b": 12.3, "gamma": 87.1}}}, "values": {"surface_energy_J_per_m2": 1.02, "ionisation_energy_eV": 8.95, "electron_affinity_eV": 6.62, "ionisation_energy_hse06_eV": 10.02, "electron_affinity_hse06_eV": 6.3, "gap_at_face_eV": 1.68, "filled_surface_states_above_valence_top_eV": 0.64, "tensile_surface_stress_averaged_over_directions_N_per_m": 0.5, "outer_atoms_move_out_from_slab_middle_A": {"O": 0.05}}, "ground_state": {"method": "r²SCAN", "program": "dft", "energy_above_hull_meV_per_atom": 0, "magnetic_order": "none"}, "notes_on_the_results": {"notes": ["Relaxing moves Ag atoms by up to 2.3 Å, so the values are of a face that has rearranged, and may no longer end as it was cut.", "The surface stress isn't converged with thickness: a thinner slab gives 0.9 N/m."]}, "run_times": {"this_property": ["The learned potential PET-OMat, first guess at the structure, which DFT may not use (36 atoms): 12 s on 4 vCPUs (AMD EPYC).", "The learned potential PET-OMat, screening and relaxations of candidate slabs, 4 runs: from 5.6 min (at most 128 atoms, 1 face) to 16 min (at most 200 atoms, 5 faces) on 16 vCPUs (AMD EPYC), summing to 44 min.", "r²SCAN relaxation in a fixed cell, 5 runs (4 k-points, cell with vacuum): from 80 s (72 atoms, 10 steps) to 5.2 min (180 atoms, 9 steps) on 16 vCPUs (Intel Xeon), summing to 13 min.", "r²SCAN single point, 7 runs (cell with vacuum): from 27 s (108 atoms, 2 k-points) to 2.9 min (180 atoms, 6 k-points) on 16 vCPUs (Intel Xeon), summing to 9.0 min.", "r²SCAN single point, 3 runs (36 atoms, 36 k-points): 35 to 81 s each on 4 vCPUs (Intel Xeon), summing to 2.6 min.", "r²SCAN single point with band energies, 2 runs (180 atoms, 6 k-points, cell with vacuum): 3.5 min (bands at 14 k-points) and 4.4 min (bands at 17 k-points) on 16 vCPUs (Intel Xeon).", "r²SCAN single point with band energies, 2 runs (36 atoms, bands at 1 k-point): 15 s (16 k-points) and 17 s (25 k-points) on 4 vCPUs (Intel Xeon).", "HSE06 single point with band energies (36 atoms, 25 k-points, bands at 1 k-point): 53 s on 16 vCPUs (AMD EPYC).", "HSE06 single point, 2 runs (108 atoms, 2 k-points, cell with vacuum): 2.5 to 2.7 min each on 16 vCPUs (Intel Xeon).", "Together these used 21 vCPU-hours.", "These runs were for 3 cuts of its faces together."]}}